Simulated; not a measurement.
{"formula": "Sr2Ca3Rh2", "space_group": "C2/m", "property": "Bader charges", "method": {"name": "r²SCAN, with Bader's analysis of the density", "program": "our DFT code", "known_error": "In our tests on over 100 crystals, our DFT code's and VASP's mean charges of an element differed by 0.01 e in the median, and by about 0.3 e at most, in perchlorates, where our DFT code's match a calculation with all the electrons."}, "notes": ["Sites are numbered by element in the order of the structure's list, and are given only where an element's atoms differ by 0.05 e or more.", "A Bader charge is not an oxidation state: in a salt it's usually smaller, and in an alloy it also counts how the atoms share the space.", "Our own script averages the atoms' charges, and gives any maximum of the density on a bond between two like atoms of a non-metal or metalloid to those atoms.", "Electrons between the atoms, as in an electride, count as an atom's unless the density has a maximum there."], "structure": {"cell": {"a": 12.339, "b": 4.205, "c": 8.903, "beta": 112.97}, "sites": [["Sr", "4i", 0.3351, 0, 0.1954], ["Ca", "2a", 0, 0, 0], ["Ca", "4i", 0.1324, 0, 0.425], ["Rh", "4i", 0.3385, 0, 0.7803]], "relaxed_in": "r²SCAN", "starting_structure": "a calculated one from the Alexandria database"}, "values": {"mean_charges_e": {"Sr": 1.1, "Ca": 1.01, "Rh": -2.62}, "charges_of_unlike_sites_e": {"Ca1": 1.15, "Ca2": 0.95}, "mean_basin_volumes_Å3": {"Sr": 25.0, "Ca": 21.2, "Rh": 49.5}}, "ground_state": {"method": "r²SCAN", "program": "our DFT code", "energy_above_hull_meV_per_atom": 43, "magnetic_order": "none"}, "run_times": {"this_property": ["Our DFT code, r²SCAN single point with Bader charges (7 atoms, 432 k-points): 12 s on 16 vCPUs (AMD EPYC)."]}}